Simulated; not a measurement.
{"formula": "Zn3In2Se6", "space_group": "R3", "property": "point defect", "of": {"defect": "In on Zn's site"}, "method": {"name": "DD-RSH-CAM supercell at one k-point, with the atoms held where r²SCAN+rVV10 left them after a search in PBEsol, and corrected for its size", "program": "VASP 6.6.1, with our DFT code for the band gap and the permittivities, and pydefect 0.10.1 for the correction"}, "notes": ["Charges from +1 to −3 were calculated, in a supercell of 55 atoms whose images lie 10.4 Å apart. There, at one mean-value k-point, away from Γ, VASP relaxed 20 defect structures with PBEsol, and then, with r²SCAN+rVV10, the best at each charge that the defect held. A relaxation stops, often at its first step in the second functional, once it is predicted to gain under 4 meV more in the first or 8 meV in the second, and that gain is counted. One that runs out of steps may have up to 50 meV left. The size correction (after Kumagai and Oba) uses a static permittivity of 9.7 to 11.1 by axis.", "Only the nearest neighbours are listed, so longer bonds may be left out.", "A shallow level's depth isn't the hybrid's own, since the model takes its mass and permittivity from the study in r²SCAN.", "The remaining notes are on the crystal's structure and ground state.", "The gap in r²SCAN+rVV10 is typically 20 to 30% too narrow, by our tests."], "caution": "Some of these results are doubtful; see the notes after them.", "structure": {"cell": {"a": 6.956, "c": 19.848}, "sites": [["Zn", "9b", 0.0016, 0.3139, 0], ["In", "3a", 0, 0, 0.1632], ["In", "3a", 0, 0, 0.4964], ["Se", "3a", 0, 0, 0.2957], ["Se", "3a", 0, 0, 0.6279], ["Se", "3a", 0, 0, 0.9503], ["Se", "9b", 0.0363, 0.3699, 0.456]], "relaxed_in": "r²SCAN+rVV10", "starting_structure": "a calculated one, made by putting other elements into a structure from the Materials Project or the Crystallography Open Database and relaxing it with the learned potential PET-OMat"}, "values": {"host_band_gap_eV": 2.31, "stable_charges": [1, 0], "transition_levels": [{"charges": "+1/0", "above_valence_band_eV": 2.29, "below_conduction_band_eV": 0.02, "kind": "shallow donor"}]}, "ground_state": {"method": "r²SCAN+rVV10", "program": "our DFT code", "energy_above_hull_meV_per_atom": 19, "magnetic_order": "none"}, "notes_on_the_results": {"notes": ["VASP then ran DD-RSH-CAM on three of the defect's structures and on the perfect cell, with the atoms held. Those are the states that were stable in r²SCAN or might become so, and the hybrid hasn't tested any other charge. The valence-band top is the perfect cell's highest level, moved by r²SCAN's step from its k-point to the true top, and the gap of 2.3 eV is DD-RSH-CAM's by our DFT code. DD-RSH-CAM's share of exact exchange falls from 100% at short range to 15% at long range, which is the inverse of the crystal's electronic permittivity, and is half way between at 0.4 Å.", "As the Fermi level rises through the gap, the defect's charge goes from +1 to 0. (+1/0) is shallow: no deeper state of its electron was found, and a hydrogen-like model with a calculated band mass of 0.15 free-electron masses binds it by roughly 0.02 eV. No negative state was found to be stable in the gap (though the crossing (+1/−1) lies only 0.40 eV inside the conduction band).", "Counting from the valence-band top, the study from r²SCAN+rVV10's energies, in HSE06's gap of 1.9 eV, has (+1/0) shallow, about 0.02 eV from the conduction-band bottom by a hydrogen-like model.", "At a charge of +1, it has 4 Se at 2.53 to 2.61 Å, where Zn had 4 Se at 2.39 to 2.52 Å.", "At a charge of −3 at least one starting structure didn't settle, or rearranged the whole cell, and is left out."], "on_the_method": {"known_error": "This sort of defect wasn't checked systematically, but donors' levels deeper than 0.1 eV were 0.4 eV from measured ones on average, and anion vacancies' 0.2 eV."}}, "run_times": {"this_property": ["Our DFT code, r²SCAN DFPT permittivity and Born charges with their ground state (11 atoms, 98 k-points, further k-points of its own for the field's response): 61 s on 16 vCPUs (AMD EPYC).", "Our DFT code, RPA@r²SCAN dielectric matrix at one q-point with its ground state (11 atoms, 4 k-points, 1,157 empty bands, 150 eV screening cutoff): 19 s on 16 vCPUs (Intel Xeon).", "Our DFT code, DD-RSH-CAM single point (11 atoms, 4×4×4 k-mesh): 3.2 min on 16 vCPUs (Intel Xeon).", "Our DFT code, r²SCAN single point, 2 runs (11 atoms): 11 s (50 k-points) and 24 s (162 k-points) on 4 vCPUs (AMD EPYC).", "Our DFT code, r²SCAN single point with band energies, 4 runs (11 atoms): from 11 s (50 k-points, bands at 3 k-points) to 28 s (81 k-points, bands at 4 k-points) on 4 vCPUs, summing to 77 s.", "Our DFT code, HSE06 single point (11 atoms, 4×4×4 k-mesh): 53 s on 16 vCPUs (AMD EPYC).", "Our DFT code, r²SCAN DFPT Γ-point phonons, permittivity and Born charges with their ground state (11 atoms, 98 k-points, further k-points of its own for the field's response): 72 s on 16 vCPUs (AMD EPYC).", "pydefect, finite-size charge corrections, 31 runs: 2 to 4 s each on 4 vCPUs, summing to 85 s.", "Its runs, timed or not, include those on the perfect crystal, and the semilocal search for the defect's structures."]}}